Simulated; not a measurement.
{"formula": "GaAl3O6", "space_group": "P-1", "property": "point defect", "of": {"defect": "Si on Ga's site"}, "method": {"name": "HSE06 supercell at one k-point, with the atoms relaxed from where r²SCAN left them after a search in PBEsol, and corrected for its size, with r²SCAN's changes of energy in a larger supercell of 240 atoms", "program": "VASP 6.6.1, with our DFT code for the band gap and the permittivities, and pydefect 0.10.1 for the correction", "known_error": "Twenty donors' levels were 0.13 eV from measured ones on average, but the eight deeper than 0.1 eV were 0.3 off and the worst 1.2; those tests had no larger supercell and no relaxation in the hybrid."}, "notes": ["Charges from +1 to −1 were calculated, in a supercell of 120 atoms whose images lie 10.2 Å apart. There, at one mean-value k-point, away from Γ, VASP relaxed 13 defect structures with PBEsol, and then, with r²SCAN, the best at each charge that the defect held. A relaxation stops, often at its first step in the second functional, once it is predicted to gain under 4 meV more in the first or 8 meV in the second, and that gain is counted. One that runs out of steps may have up to 50 meV left. The size correction (after Kumagai and Oba) uses a static permittivity of 8.2 to 9.6 by axis.", "Only the nearest neighbours are listed, so longer bonds may be left out.", "The remaining notes are on the crystal's structure and ground state.", "The gap in r²SCAN is typically 20 to 30% too narrow, by our tests."], "caution": "Some of these results are doubtful; see the notes after them.", "values": {"host_band_gap_eV": 5.8, "stable_charges": [1, 0], "further_charges_may_be_stable": true, "transition_levels": [{"charges": "+1/0", "above_valence_band_eV": 5.73, "below_conduction_band_eV": 0.07, "kind": "shallow donor"}]}, "structure": {"cell": {"a": 5.67, "b": 5.864, "c": 6.13, "alpha": 76.17, "beta": 76.28, "gamma": 89.99}, "sites": [["Ga", "2i", 0.2041, 0.2051, 0.181], ["Al", "2i", 0.2035, 0.7043, 0.1822], ["Al", "2i", 0.3173, 0.0799, 0.6822], ["Al", "2i", 0.3179, 0.579, 0.6813], ["O", "2i", 0.1093, 0.3299, 0.6803], ["O", "2i", 0.1165, 0.8329, 0.6678], ["O", "2i", 0.2577, 0.5078, 0.003], ["O", "2i", 0.2586, 0.9907, 0.0034], ["O", "2i", 0.433, 0.6613, 0.3453], ["O", "2i", 0.4389, 0.1643, 0.3518]], "relaxed_in": "r²SCAN", "starting_structure": "an ordered model of a disordered alloy, made by putting other elements into a structure from the Materials Project or the Crystallography Open Database and relaxing it with the learned potential PET-OMat"}, "ground_state": {"method": "r²SCAN", "program": "our DFT code", "energy_above_hull_meV_per_atom": 12, "magnetic_order": "none"}, "notes_on_the_results": {"notes": ["VASP then relaxed the perfect cell and three of the defect's structures in HSE06, on the same lattice. The perfect cell's atoms moved by up to 0.01 Å, which gained 0.03 eV, and the defect's structures were given the same moves beforehand. The valence-band top is the perfect cell's highest level, moved by r²SCAN's step from its k-point to the true top. The gap of 5.80 eV is HSE06's by our DFT code on r²SCAN's structure, plus the 0.04 eV by which relaxing widened it at the cell's k-point.", "With r²SCAN, VASP also relaxed the states that are stable or nearly so in a larger supercell, of 240 atoms whose images lie 14.1 Å apart, and corrected them likewise. That changed their energies by −0.02 eV at +1 and +0.07 eV at 0. HSE06 wasn't run in that cell, and its energies at those charges are given the same changes.", "As the Fermi level rises through the gap, the defect's charge goes from +1 to 0. (+1/0) is shallow: no deeper state of its electron was found, and a hydrogen-like model with a calculated band mass of 0.38 free-electron masses binds it by roughly 0.066 eV. No negative state was found to be stable in the gap (but no starting structure put a second electron into the first one's distortion).", "Counting from the valence-band top, the study from r²SCAN's energies, in HSE06's gap of 5.76 eV on r²SCAN's structure, has (+1/0) at 5.58 eV. That study's energy at a charge of 0 isn't plain r²SCAN's, whose self-interaction tends to spread a carrier. The trapped electron's energy is taken from its orbital, as calculated in the same structure without that carrier. Not all of that study's levels are settled.", "At a charge of +1, it has 4 O at 1.64 to 1.67 Å, where Ga had 4 O at 1.81 to 1.86 Å.", "The defect's own relaxation in HSE06 gained 0.01 eV at +1, 0.02 eV at 0 and 0.03 eV at −1.", "At a charge of −1 the extra electrons spread widely from each of the search's usual starting structures that settled in PBEsol, whose conduction band lies too low. So four distorted starting structures were relaxed again at a k-point where that band lies 0.88 eV higher. The lowest structure that kept those electrons localised was relaxed in r²SCAN at the usual k-point, and kept them there too.", "A shallow level's depth isn't the hybrid's own, since the model takes its mass and permittivity from the study in r²SCAN. HSE06 often makes so wide a gap too narrow, by a few tenths of an eV or, in the widest, by over 2 eV, so levels may lie further from one edge or both than is given, and one just inside the true gap may be missed."]}, "run_times": {"this_property": ["Our DFT code, r²SCAN single point (20 atoms, 48 k-points): 9 s on 4 vCPUs (Intel Xeon 6975P-C).", "Our DFT code, HSE06 single point with band energies (20 atoms, 36 k-points, bands at 6 k-points): 82 s on 16 vCPUs (AMD EPYC).", "Our DFT code, r²SCAN single point with band energies (20 atoms, 100 k-points, bands at 4 k-points): 10 s on 4 vCPUs (AMD EPYC 9R45).", "Our DFT code, r²SCAN DFPT Γ-point phonons, permittivity and Born charges with their ground state (20 atoms, 48 k-points, further k-points of its own for the field's response): 4 s on one H100 GPU.", "pydefect, finite-size charge corrections, 24 runs: 2 to 5 s each on 4 vCPUs, summing to 64 s.", "Its runs, timed or not, include those on the perfect crystal, and the semilocal search for the defect's structures."]}}